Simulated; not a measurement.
{"formula": "LaY3O6", "space_group": "C2", "property": "point defect", "of": {"defect": "La on Y's site", "site": ["Y", "4c", 0.2415, 0.2789, 0.7386]}, "method": {"name": "r²SCAN supercell at one k-point, searched from several starting structures in PBEsol, corrected for its size, and set against HSE06's band edges", "program": "VASP 6.6.1, with our DFT code for the band edges and the permittivity, our DFT code for the search for higher spins, and pydefect 0.10.1 for the correction"}, "notes": ["The remaining notes are on the crystal's structure and ground state.", "The gap in r²SCAN is typically 20 to 30% too narrow, by our tests."], "caution": "Some of these results are doubtful; see the notes after them.", "structure": {"cell": {"a": 15.293, "b": 10.789, "c": 10.785, "beta": 134.85}, "sites": [["La", "2a", 0, 0, 0], ["La", "2a", 0, 0.4939, 0], ["La", "4c", 0.03, 0.7764, 0.2831], ["Y", "2b", 0, 0.0609, 0.5], ["Y", "2b", 0, 0.5543, 0.5], ["Y", "4c", 0.0344, 0.2758, 0.7812], ["Y", "4c", 0.2415, 0.2789, 0.7386], ["Y", "4c", 0.2485, 0.5261, 0.9667], ["Y", "4c", 0.2487, 0.0262, 0.5339], ["Y", "4c", 0.2497, 0.2742, 0.249], ["O", "4c", 0.1056, 0.4049, 0.7045], ["O", "4c", 0.114, 0.1517, 0.0087], ["O", "4c", 0.1152, 0.1755, 0.4747], ["O", "4c", 0.1156, 0.9096, 0.5266], ["O", "4c", 0.1232, 0.3699, 0.2684], ["O", "4c", 0.1227, 0.6482, 0.2189], ["O", "4c", 0.123, 0.6698, 0.7568], ["O", "4c", 0.1317, 0.8761, 0.993], ["O", "4c", 0.1519, 0.1361, 0.7811], ["O", "4c", 0.1534, 0.6302, 0.5256], ["O", "4c", 0.1565, 0.4112, 0.0219], ["O", "4c", 0.1591, 0.9171, 0.2917]], "relaxed_in": "r²SCAN", "starting_structure": "a guess, made by putting other elements into another crystal's structure, and relaxing or resizing it with learned potentials"}, "values": {"host_band_gap_eV": 5.19, "stable_charges": [0, -1], "further_charges_may_be_stable": true, "transition_levels": [{"charges": "0/-1", "above_valence_band_eV": 4.86, "below_conduction_band_eV": 0.33}], "formation_energy_with_fermi_level_at_valence_band_top_eV": {"0": 0.07, "-1": 4.93}, "formation_energy_with_fermi_level_in_mid_gap_eV": 0.07, "growth_for_these_energies": {"favours_the_defect": "most", "chemical_potentials_from_elements_at_0_K_eV": {"La": -7.56, "Y": -8.03}, "in_equilibrium_with": ["the phases into which the crystal would decompose, in its place", "solid La₂O₃ from the Materials Project", "solid Y₂O₃ from the Materials Project"]}, "unpaired_electrons": {"0": 0, "-1": 1}}, "ground_state": {"method": "r²SCAN", "program": "our DFT code", "energy_above_hull_meV_per_atom": 22, "magnetic_order": "none"}, "notes_on_the_results": {"notes": ["Charges from +2 to −2 were calculated, in a supercell of 80 atoms whose images lie 10.8 Å apart. There, at one mean-value k-point, away from Γ, VASP relaxed 18 defect structures with PBEsol, and then, with r²SCAN, the best at each charge that the defect held. A relaxation stops, often at its first step in the second functional, once it is predicted to gain under 4 meV more in the first or 8 meV in the second, and that gain is counted. One that runs out of steps may have up to 50 meV left. The size correction (after Kumagai and Oba) uses a static permittivity of 14.0 to 14.2 by axis. Of three sites it is on the one that is lowest at a charge of 0, by 0.04 and 0.09 eV in PBEsol. Its other charges were started only there, and on another site its levels may differ. Of the seven sites that Y has, only three were calculated.", "Aligned by the mean electrostatic potential, HSE06's valence-band top lies 0.72 eV below r²SCAN's, and its conduction-band bottom 0.29 eV above r²SCAN's, whose gap is 4.18 eV with the supercell's settings. Unless it is said below, a deep level stays put while those edges move, so its depth changes by that edge's shift.", "At a charge of 0, it has 6 O at 2.40 to 2.44 Å, where Y had 6 O at 2.27 to 2.31 Å. At a charge of −1, with one unpaired electron and 77% of the atoms' spin on one Y and three La, it has 6 O at 2.39 to 2.49 Å, where Y had 6 O at 2.27 to 2.31 Å. At a charge of −2, with two unpaired electrons and 77% of the atoms' spin on three Y and five La, it has 6 O at 2.39 to 2.48 Å, where Y had 6 O at 2.27 to 2.31 Å. At a charge of +1 the defect has the localised hole. It is shared by two O, which close from 2.90 to 2.62 Å and hold 49% and 29% of its orbital.", "At a charge of +2 it or the atoms near it can rearrange, but the best such structure that was found misses being stable by 0.62 eV where it comes nearest: it has 6 O at 2.26 to 2.45 Å, where Y had 6 O at 2.27 to 2.31 Å, and lies 0.4 Å off the site, and one O atom has moved 0.9 Å off its site, and two O have formed a bond of 1.55 Å.", "These energies put the crystal 22 meV per atom above its competing phases of other formulas, which is within the functional's error, so it is taken as level with them, which narrows the chemical potentials' range or fixes them.", "Where a closed shell's last filled and first empty orbitals lay close in energy and were at least partly localised, our DFT code relaxed it in r²SCAN both without spin and as a triplet. For the charge of −2, where they lay 0.36 eV apart, the triplet was then relaxed in VASP too, and there it lies 0.53 eV lower than the closed shell, and so takes its place. No state with opposed spins and no net moment was sought.", "The following capture's numbers are only for information, and aren't settled, since the energy of one of its two charges isn't. At a charge of +1 the defect can capture an electron from the conduction-band bottom, which frees 4.64 eV. The atoms then move, by 2.6 amu^½ Å in mass-weighted distance, and give 1.09 eV to phonons, so the emission peaks at 3.55 eV. Of that relaxation, 0.31 eV is the correction for the cell's size, mostly for the ions' polarisation beyond it. The motion and its forces are only those within the cell. By the forces that set off that motion, the phonons' mean energy is 48 meV, and so the Huang–Rhys factor is 23. That makes the band 0.54 eV wide at half its height in the cold, and 0.63 eV at 300 K. The two states' parabolas cross 2.9 eV up, which is the classical barrier to capture without light. Any error in HSE06's gap passes into these energies.", "Where La has a partly filled d or f shell, its levels are less sure, since r²SCAN misplaces such a shell. Much of the conduction-band bottom lies on La, whose 4f levels r²SCAN misplaces, so the defect's levels are less sure than usual.", "At a charge of −2, but for the move of the conduction-band bottom to HSE06's, electrons are bound hardly more deeply than in the perfect crystal, if at all, and may lie on the host. So that charge isn't counted. A hole traps itself beside it by 0.55 eV, and in the perfect crystal by 0.58 eV, so the defect hardly binds it, and the energy and levels at a charge of +1 aren't counted. Whether a charge more negative than −1 is stable isn't known, since that turns on an energy that this method can't give.", "These numbers aren't settled, and are only for information. With the Fermi level at the valence-band top, the formation energy came out at 0.14 eV at a charge of +2, −0.48 eV at +1 and 9.93 eV at −2. A localised carrier's energy is from an orbital of the distorted cell without it, and moves with its band edge from r²SCAN to HSE06. Counted from the valence-band top, the runs put the level (+1/0) at 0.55 eV and the level (−1/−2) at 5.00 eV.", "O₂ is taken as no richer than at 1000 K and 1 bar, and all else is at 0 K. With the Fermi level less than 0.26 eV below the conduction-band bottom its energy is below zero, so it would form until it had pushed the Fermi level back.", "By this method, the last electron at a charge of −1 is bound hardly more deeply, if at all, than one that traps itself in the perfect crystal, which gains 0.42 eV with its self-interaction avoided. So it may belong or pass to the host, and that charge may not be stable. Each charge's spin was chosen at a k-point that splits degenerate levels, and in PBEsol unless another came close there or a triplet was run as above, so a higher one may be the true one. An electron that might trap itself beside it wasn't sought. This La has its usual valence at a charge of 0, so at −2 the last electrons may be trapped on the host's atoms beside it. Only the nearest neighbours are listed, so longer bonds may be left out. HSE06 often makes so wide a gap too narrow, by a few tenths of an eV or, in the widest, by over 2 eV, so levels may lie further from one edge or both than is given, and one just inside the true gap may be missed. The edges' error also passes into the formation energies of charged states, and of those with a shallow or localised carrier."], "on_the_method": {"known_error": "This sort of defect wasn't checked systematically, but donors' levels deeper than 0.1 eV were 0.4 eV from measured ones on average, and anion vacancies' 0.6 eV; formation energies were 0.5 eV off for Schottky and Frenkel pairs, nearly all in halides, and a like calculation of neutral oxygen vacancies was 0.8 eV off."}}, "run_times": {"this_property": ["Our DFT code, r²SCAN single point (40 atoms, 24 k-points): 25 s on 16 vCPUs (Intel Xeon).", "Our DFT code, HSE06 single point with band energies (40 atoms, 2×2×2 k-mesh, bands at 1 k-point): 6.3 min on 16 vCPUs (Intel Xeon).", "Our DFT code, r²SCAN single point with band energies (40 atoms, 3×3×3 k-mesh, bands at 4 k-points): 33 s on 16 vCPUs (Intel Xeon).", "Our DFT code, r²SCAN DFPT Γ-point phonons, permittivity and Born charges with their ground state (40 atoms, 24 k-points, further k-points of its own for the field's response): 4.6 min on 16 vCPUs (AMD EPYC).", "pydefect, finite-size charge corrections, 24 runs: 2 to 4 s each on 4 vCPUs, summing to 70 s.", "Our DFT code, r²SCAN relaxation of a supercell's atoms, to compare its spins, 2 runs (80 atoms, 1 k-point): 80 s (3 steps) and 13 min (spin-polarised, 8 steps) on 4 vCPUs (Intel Xeon).", "Its runs, timed or not, include those on the perfect crystal, and any on an element, but not those behind its hull of competing phases."]}}